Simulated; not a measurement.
{"material": "amorphous Si₅₈P₂₄Al₁₈ oxide", "family": "silicate glasses and oxynitrides", "design": {"base": "Si", "second": "Al", "second_percent": 18, "third": "P", "third_percent": 24, "fourth": null, "fourth_percent": 0, "nitrogen": 0}, "nominal_atomic_percent": {"Al": 5.94, "O": 67.0, "P": 7.92, "Si": 19.14}, "method": "One cell of this glass, which learned potentials quenched from the melt and DFT then relaxed. One cell's values scatter about the glass's. Springs kept the hot anions from pairing. So fast a quench leaves more disorder than a real glass has, and the composition may really crystallise or unmix. VASP then calculated the cells in r²SCAN+rVV10 at one k-point, without spin. A cell counts as relaxed if no force is over 0.15 eV/Å. A learned potential proposes how the ions follow a strain or a field, and directions in which it slides are pinned. That can leave one cell's modulus a fifth too high. The moduli are Voigt's averages, an upper bound. Neighbours are counted within 1.32 times the cation's usual distance to its three nearest anions, and their means are over the cations. The mean bond length averages each kind of bond's median. The formation energy is from the elements' crystals and molecules, whose runs had their own cutoff and k-meshes, with no correction. The electrons' responses are plain r²SCAN's. The spectrum is of independent electrons on a finer mesh, with the empty bands raised by HSE06's shift. Tauc's line is fitted where α is 30,000 to 200,000 per cm, and no gap is given where it ends well below the cells' lowest transitions. The index is at 633 nm, from ε∞ in a finite field, with that spectrum's dispersion.", "check_against_measurements": {"summary": "Against measurements on dense films and bulk glasses of oxides and oxynitrides, this method's mean error, and its root-mean-square error in a change, were: density 1% low and 5% (45 cases); Young's modulus 18% low and 21% (29 cases); index 1% high and 3% (34 cases); dielectric constant κ 3% low and 37% (76 cases); Tauc gap 13% low and 23% (31 cases, and 1 with no value). Over amorphous materials of all sorts, they were 1% high and 2% for 50 bond lengths, and 1% high and 13% for 53 coordination numbers. No formation energy or thermal conductivity was compared.", "properties": {"density": {"bar": "met", "least_change_taken_as_resolved": "12%"}, "Young's modulus": {"bar": "missed, with an error in a change of 21% (23% among films), against a bar of 11% and 64% for predicting no change", "least_change_taken_as_resolved": "26%"}, "refractive index": {"bar": "missed, with an error in a change of 4.1% among films, against a bar of 3.5% and 19% for predicting no change", "least_change_taken_as_resolved": "7%"}, "dielectric constant κ": {"bar": "missed, with an error in a change of 37% (45% among films), against a bar of 15% and 90% for predicting no change", "least_change_taken_as_resolved": "45%"}, "Tauc gap": {"bar": "missed, with an error in a change of 23%, against a bar of 9% and 39% for predicting no change", "least_change_taken_as_resolved": "26%"}, "mean bond length": {"bar": "missed, with an error in a change of 2.7% among films, against a bar of 2% and 22% for predicting no change", "least_change_taken_as_resolved": "4%"}, "mean coordination number": {"bar": "missed, with an error in a change of 13% (15% among films), against a bar of 10% and 69% for predicting no change", "least_change_taken_as_resolved": "17%"}}}, "atoms_in_the_cell": {"Al": 6, "O": 69, "P": 8, "Si": 20}, "density_g_per_cm3": 2.22, "youngs_modulus_gpa": 55.398, "mean_coordination": 4.059, "mean_bond_length_angstrom": 1.623, "formation_energy_ev_per_atom": -2.822, "static_dielectric_constant": 4.03, "refractive_index": 1.461, "tauc_gap_ev": 7.488, "bulk_modulus_gpa": 32.929, "shear_modulus_gpa": 22.712, "electronic_dielectric_constant": 2.113, "hse06_gap_between_levels_at_gamma_ev": 6.769, "failures": [], "structure_from_the_learned_potential": {"cubic_cell_side_angstrom": 11.582, "positions_angstrom": {"Al": [[1.539, 7.022, 6.962], [7.845, 1.744, 7.715], [11.182, 5.927, 1.528], [6.018, 4.844, 6.918], [9.295, 1.538, 2.132], [10.588, 7.98, 8.786]], "O": [[4.197, 2.1, 11.276], [11.154, 8.993, 10.033], [7.524, 4.159, 2.585], [4.433, 7.219, 4.273], [9.732, 4.918, 1.71], [2.909, 1.346, 2.991], [5.355, 2.554, 3.33], [3.984, 8.817, 11.433], [4.916, 0.555, 1.597], [5.689, 8.906, 2.638], [4.956, 0.22, 4.282], [8.696, 2.724, 0.935], [5.462, 5.567, 11.377], [7.924, 1.015, 6.156], [5.401, 3.665, 9.789], [2.484, 6.738, 11.469], [4.482, 4.215, 7.571], [4.221, 10.346, 6.526], [1.194, 4.735, 10.349], [10.062, 2.326, 5.217], [9.267, 2.679, 7.967], [6.546, 3.089, 7.656], [6.906, 6.915, 3.507], [1.805, 10.331, 7.754], [4.074, 11.292, 10.962], [0.569, 11.514, 3.672], [7.844, 4.914, 0.141], [6.853, 6.089, 7.727], [3.324, 4.294, 0.137], [9.938, 4.959, 6.553], [5.783, 3.38, 0.938], [7.037, 7.144, 1.016], [8.303, 1.292, 3.532], [7.631, 9.586, 1.268], [0.646, 6.234, 5.761], [10.8, 10.674, 7.856], [9.865, 6.991, 4.959], [1.016, 2.41, 4.515], [3.163, 8.05, 2.13], [9.314, 11.536, 1.437], [5.097, 5.128, 2.841], [3.891, 9.452, 8.95], [10.14, 9.379, 0.764], [4.466, 1.706, 8.396], [5.93, 5.163, 5.265], [11.282, 6.407, 9.123], [10.88, 9.351, 3.795], [11.444, 4.057, 8.451], [6.368, 0.713, 11.228], [0.503, 10.167, 5.722], [11.154, 7.091, 2.774], [7.359, 6.771, 10.198], [6.141, 9.982, 10.1], [10.748, 2.314, 2.676], [2.881, 8.082, 6.891], [9.953, 11.334, 4.96], [1.059, 5.008, 1.36], [2.553, 0.295, 5.288], [1.829, 5.738, 8.154], [8.538, 10.7, 10.846], [8.943, 5.061, 8.95], [7.457, 0.518, 8.875], [1.263, 8.951, 0.495], [3.523, 9.687, 4.068], [11.02, 6.978, 0.153], [8.703, 8.362, 2.982], [0.237, 8.388, 7.45], [8.955, 7.681, 8.375], [11.001, 4.552, 4.207]], "P": [[11.21, 10.626, 4.517], [6.849, 6.138, 11.483], [8.883, 10.265, 0.732], [5.075, 3.033, 8.372], [4.884, 0.826, 0.065], [0.369, 9.976, 7.311], [0.667, 5.257, 9.013], [8.498, 4.161, 1.363]], "Si": [[5.893, 3.802, 2.473], [7.153, 11.261, 10.158], [4.792, 3.808, 11.305], [11.338, 8.527, 11.54], [2.022, 5.214, 0.121], [1.766, 1.064, 4.111], [5.62, 6.128, 4.045], [4.237, 8.474, 3.261], [7.168, 8.158, 2.402], [8.056, 6.402, 8.71], [11.088, 2.941, 4.112], [8.952, 1.163, 4.981], [2.691, 8.164, 0.598], [4.542, 1.196, 3.067], [4.55, 9.832, 10.341], [9.844, 4.141, 7.953], [10.78, 5.688, 5.367], [3.852, 10.909, 5.069], [10.082, 7.871, 3.615], [3.242, 9.503, 7.501]]}}, "structure_relaxed_by_dft": {"cubic_cell_side_angstrom": 11.579, "positions_angstrom": {"Al": [[1.527, 7.036, 6.965], [7.862, 1.732, 7.705], [11.178, 5.913, 1.516], [6.032, 4.814, 6.922], [9.279, 1.54, 2.101], [10.6, 7.985, 8.782]], "O": [[4.234, 2.082, 11.305], [11.181, 8.991, 10.027], [7.52, 4.172, 2.615], [4.44, 7.235, 4.306], [9.716, 4.937, 1.729], [2.917, 1.331, 2.984], [5.347, 2.571, 3.352], [3.985, 8.777, 11.434], [4.965, 0.565, 1.63], [5.686, 8.932, 2.66], [4.955, 0.237, 4.318], [8.673, 2.752, 0.938], [5.451, 5.564, 11.345], [7.932, 1.003, 6.146], [5.451, 3.62, 9.8], [2.474, 6.714, 11.501], [4.503, 4.189, 7.599], [4.204, 10.375, 6.555], [1.206, 4.742, 10.321], [10.056, 2.317, 5.193], [9.283, 2.674, 7.96], [6.569, 3.074, 7.648], [6.892, 6.916, 3.489], [1.763, 10.36, 7.723], [4.085, 11.268, 11.035], [0.57, 11.503, 3.649], [7.824, 4.951, 0.187], [6.871, 6.053, 7.736], [3.326, 4.27, 0.108], [9.916, 4.965, 6.549], [5.793, 3.403, 0.955], [6.964, 7.181, 0.991], [8.293, 1.283, 3.505], [7.634, 9.607, 1.286], [0.635, 6.23, 5.776], [10.764, 10.679, 7.817], [9.868, 6.996, 4.941], [1.006, 2.41, 4.488], [3.169, 8.049, 2.154], [9.311, 11.547, 1.386], [5.081, 5.146, 2.848], [3.807, 9.504, 8.987], [10.127, 9.37, 0.75], [4.506, 1.68, 8.403], [5.935, 5.157, 5.269], [11.32, 6.422, 9.091], [10.861, 9.355, 3.747], [11.461, 4.071, 8.422], [6.385, 0.681, 11.241], [0.476, 10.149, 5.692], [11.187, 7.08, 2.763], [7.365, 6.767, 10.2], [6.114, 9.974, 10.073], [10.727, 2.32, 2.654], [2.859, 8.109, 6.91], [9.949, 11.326, 4.918], [1.033, 4.958, 1.338], [2.532, 0.305, 5.291], [1.857, 5.733, 8.131], [8.523, 10.652, 10.824], [8.974, 5.059, 8.974], [7.465, 0.517, 8.873], [1.262, 8.932, 0.518], [3.518, 9.698, 4.089], [11.005, 6.968, 0.143], [8.713, 8.313, 2.932], [0.223, 8.403, 7.435], [8.967, 7.673, 8.381], [10.988, 4.554, 4.2]], "P": [[11.2, 10.615, 4.481], [6.827, 6.152, 11.478], [8.879, 10.262, 0.718], [5.11, 3.006, 8.383], [4.91, 0.81, 0.102], [0.339, 9.987, 7.28], [0.692, 5.261, 8.987], [8.484, 4.181, 1.387]], "Si": [[5.886, 3.817, 2.494], [7.146, 11.239, 10.141], [4.806, 3.797, 11.3], [11.339, 8.521, 11.54], [2.02, 5.182, 0.117], [1.759, 1.062, 4.095], [5.616, 6.136, 4.058], [4.239, 8.485, 3.285], [7.155, 8.167, 2.388], [8.069, 6.392, 8.719], [11.076, 2.943, 4.089], [8.946, 1.151, 4.956], [2.691, 8.144, 0.623], [4.551, 1.201, 3.089], [4.528, 9.823, 10.361], [9.853, 4.141, 7.949], [10.77, 5.687, 5.362], [3.84, 10.923, 5.09], [10.091, 7.857, 3.584], [3.21, 9.536, 7.517]]}}, "run_times": ["melt and quench on the learned potential PET-MAD-S 1.6 (with VASP's single points, to correct its pressure), 5 runs (100 atoms): 3,708 to 9,952 s each on 4 vCPUs (AMD EPYC, Intel Xeon).", "r²SCAN+rVV10 relaxation in VASP, 6 runs (100 to 103 atoms): 297 to 708 s each on 16 vCPUs (AMD EPYC, Intel Xeon).", "r²SCAN response to a field in VASP, 3 runs (100 to 103 atoms): 1,245 to 1,354 s each on 16 vCPUs (AMD EPYC).", "r²SCAN response to a field in VASP (again, by damped steps, as the Born charges had missed their sum rule) (100 atoms): 2,671 s on 16 vCPUs (AMD EPYC).", "r²SCAN+rVV10 force constants in VASP, 3 runs (100 to 103 atoms): 683 to 1,455 s each on 16 vCPUs (AMD EPYC).", "r²SCAN+rVV10 elastic constants in VASP, 5 runs (100 to 103 atoms): 443 to 1,211 s each on 16 vCPUs (AMD EPYC, Intel Xeon).", "HSE06 levels in VASP, 3 runs (100 to 103 atoms): 135 to 174 s each on 16 vCPUs (AMD EPYC, Intel Xeon).", "r²SCAN optical spectrum in VASP, 3 runs (100 to 103 atoms): 689 to 853 s each on 16 vCPUs (AMD EPYC).", "melt and quench on the learned potential PET-MAD-S 1.6 (103 atoms): 7,393 s on 4 vCPUs (AMD EPYC)."]}